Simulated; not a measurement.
{"formula": "Sr6CaHf(BO3)6", "space_group": "R-3", "property": "orbital make-up of the electronic states", "method": {"name": "r²SCAN, with Löwdin's projections of the states", "program": "our DFT code", "known_error": "In our tests on 61 crystals, our DFT code and VASP agreed within 0.05 eV on a centre and 1 point on a share nine times in ten, but another choice of orbitals often changes a share by 10 to 60% of itself, and typically moves a centre by 0.1 eV, or by 0.3 for an early metal's d and 0.7 for a metal's p."}, "notes": ["Our DFT code projects the states on free atoms' orbitals, made orthogonal by Löwdin's method, and our own script averages over energy, so counts and shares are approximate.", "A shell's centre is the mean energy of the middle 80% of its filled states, over all its element's atoms, and its marks are the means around their 10% and 90% points. Its count includes its share of the bonds, so a formally empty shell has one too.", "What a shell has below the lowest energy that is counted, as in the 2s bands of N, O and F, is left out, so its count can be short.", "Energies are from the valence-band top, and states are counted down to −12 eV. A shell may have gaps between its marks, so its centre is a mean and needn't be a level. Weight in a distant band can pull a mark far out, and the centre too.", "The shares of the highest filled and the lowest empty state are means over any states that are degenerate with them. Those within 0.3 eV can differ, since a flatter band nearby can outweigh that state.", "The rest of the states lies in shells that aren't named, such as most elements' outer s, or in no orbital, as between the atoms. At the lowest empty state it is so large that the named shells are a poor description. Most metals' empty p shells aren't projected on, so their neighbours' counts and shares take in part of that weight.", "The empty d shells of Sr and Ca are projected on for the shares, and not for the counts.", "The d shells of Sr and Ca are wide enough to take in part of the neighbours' states, so their weight in the filled states can be too high.", "These states are calculated without spin–orbit coupling, which would split Hf 5d.", "The remaining notes are on the crystal's structure and ground state.", "The gap in r²SCAN is typically 20 to 30% too narrow, by our tests."], "structure": {"cell": {"a": 12.294, "c": 9.326}, "sites": [["Sr", "18f", 0.0363, 0.4665, 0.3129], ["Ca", "3a", 0, 0, 0], ["Hf", "3b", 0, 0, 0.5], ["B", "18f", 0.0596, 0.1962, 0.2376], ["O", "18f", 0.0065, 0.264, 0.1908], ["O", "18f", 0.0347, 0.8671, 0.1536], ["O", "18f", 0.0437, 0.1587, 0.3825]], "relaxed_in": "r²SCAN", "starting_structure": "a calculated one from the Materials Cloud three-dimensional crystals database, as copied in the data set Massive Atomic Diversity"}, "values": {"filled_shells": {"Hf 5d": {"electrons_per_atom": 1.8, "centre_eV": -4.06, "lower_mark_eV": -6.2, "upper_mark_eV": -1.6}, "B 2p": {"electrons_per_atom": 1.1, "centre_eV": -4.0, "lower_mark_eV": -5.0, "upper_mark_eV": -2.7}, "O 2p": {"electrons_per_atom": 5.1, "centre_eV": -2.34, "lower_mark_eV": -5.1, "upper_mark_eV": -0.4}}, "shares_within_0.3_eV_of_the_valence_band_top_percent": {"O 2p": 94, "Sr 4d": 3, "the rest": 2}, "shares_within_0.3_eV_of_the_conduction_band_bottom_percent": {"Hf 5d": 61, "O 2p": 13, "Sr 4d": 10, "B 2p": 7, "Ca 3d": 1, "the rest": 9}, "shares_of_the_highest_filled_state_percent": {"O 2p": 96, "Sr 4d": 2, "the rest": 2}, "shares_of_the_lowest_empty_state_percent": {"Hf 5d": 38, "O 2p": 4, "Sr 4d": 4, "B 2p": 1, "Ca 3d": 1, "the rest": 52}}, "ground_state": {"method": "r²SCAN", "program": "our DFT code", "energy_above_hull_meV_per_atom": 0, "magnetic_order": "none"}, "run_times": {"this_property": ["Our DFT code, r²SCAN single point with density of states, 2 runs (32 atoms, 4×4×4 k-mesh, 8×8×8 k-mesh for the density of states): 31 to 42 s each on 16 vCPUs (AMD EPYC).", "Of these, the runs added for the analysis of the shells (methods run: r²SCAN) used 11 vCPU-minutes.", "Of these, the runs added for the analysis of the band edges (methods run: r²SCAN) used 8.3 vCPU-minutes.", "A calculation may also rest on runs that weren't added for it."]}}